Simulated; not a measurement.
{"formula": "RaV12S16", "space_group": "Cm", "property": "relaxed structure and formation energy", "method": {"name": "r²SCAN", "program": "dft", "known_error": "On compounds other than oxides and halides in our tests, it missed measured formation enthalpies by 0.06 eV per atom and volumes by 1.6% on average."}, "notes": ["DFT took every step of the relaxation. No distortion of lower symmetry was looked for, except any that an order of spins or orbitals brings, so the crystal may be unstable against one.", "The values with spin–orbit coupling rest on a further run, with no atom moved and the spins started along c. All the others leave it out.", "The hull is built from a list of measured and predicted phases of these elements, in the same method. Most of those were relaxed by a learned potential and then loosely by DFT, which in a few left the potential's cell as it was.", "In our tests the cohesive energies of 22 transition metals missed by 0.4 eV per atom on average, and a compound carries its elements' errors in proportion.", "A label such as V1 counts that element's sites, in the structure's order.", "The formation energy is relative to bcc Ra, bcc V and orthorhombic S₈.", "Our list of phases has no other structure of this formula, so none was compared.", "Nearly all the compounds of Ra from which the hull is built are copies of like elements' compounds, so a missing competing phase is likelier than usual.", "Radium has no stable isotope, so this crystal is radioactive.", "A non-collinear magnetic order, of which none was calculated, may be lower.", "r²SCAN can choose the wrong magnetic order, or give one to a crystal that really has none."], "caution": "Some of these results are doubtful; see the notes after them.", "values": {"formation_energy_eV_per_atom": -1.375, "energy_above_hull_meV_per_atom": 0, "cohesive_energy_eV_per_atom": 4.99, "band_gap_eV": 0.48, "density_g_per_cm3": 4.25, "volume_Å3_per_atom": 18.18, "magnetic_order": "antiferromagnetic", "kind_of_order_is_decided_in_this_method": true, "net_moment_μB_per_formula_unit": 0.0, "formation_energy_with_spin_orbit_eV_per_atom": -1.374, "band_gap_with_spin_orbit_eV": 0.47, "dimensions_of_bonding": 3, "is_polar": true, "nearest_neighbours_Å": {"V–S": 2.38, "Ra–S": 3.2}, "neighbours": {"Ra": "9 S at 3.20 to 3.57 Å", "V1, V2, V3, V4, V7, V8 and V9": "6 S at 2.38 to 2.57 Å and 4 V at 3.04 to 3.19 Å [VS₆ octahedron, angles 81 to 101°]", "V5 and V6": "6 S at 2.39 to 2.57 Å and 3 V at 3.04 to 3.14 Å [VS₆ octahedron, angles 79 to 102°]", "S1, S2, S7 and S10": "4 V at 2.39 to 2.57 Å and 1 Ra at 3.20 to 3.57 Å", "S3, S5 and S6": "4 V at 2.38 to 2.51 Å", "S4, S8 and S9": "6 V at 2.49 to 2.54 Å", "S11 and S12": "4 V at 2.40 to 2.57 Å and 1 Ra at 3.52 to 3.53 Å"}, "lowest_mixture_of_other_formulas": [{"formula": "V5S6", "space_group": "P-31c", "share_of_atoms": 0.569, "formation_energy_eV_per_atom": -1.308, "structure_is_by_analogy": true}, {"formula": "V3S4", "space_group": "C2/m", "share_of_atoms": 0.362, "formation_energy_eV_per_atom": -1.304, "structure_is_from": "the Materials Project"}, {"formula": "RaS", "space_group": "Fm-3m", "share_of_atoms": 0.069, "formation_energy_eV_per_atom": -2.269, "structure_is_by_analogy": true}], "energy_above_that_mixture_meV_per_atom": -2}, "structure": {"cell": {"a": 18.804, "b": 6.922, "c": 9.377, "beta": 120.22}, "sites": [["Ra", "2a", -0.0019, 0, -0.0005], ["V", "2a", 0.0671, 0, 0.4867], ["V", "2a", 0.1787, 0, 0.8725], ["V", "2a", 0.2608, 0, 0.6463], ["V", "2a", 0.5659, 0, 0.4846], ["V", "2a", 0.6743, 0, 0.8699], ["V", "2a", 0.7565, 0, 0.6372], ["V", "4b", 0.2433, 0.2546, 0.3566], ["V", "4b", 0.3203, 0.2468, 0.1307], ["V", "4b", 0.4376, 0.2495, 0.51], ["S", "2a", 0.0246, 0, 0.6874], ["S", "2a", 0.1575, 0, 0.3606], ["S", "2a", 0.3215, 0, 0.9534], ["S", "2a", 0.3337, 0, 0.3356], ["S", "2a", 0.5232, 0, 0.6879], ["S", "2a", 0.6532, 0, 0.3517], ["S", "2a", 0.8171, 0, 0.951], ["S", "2a", 0.8343, 0, 0.3337], ["S", "4b", 0.168, 0.2503, 0.6674], ["S", "4b", 0.1751, 0.2494, 0.0468], ["S", "4b", 0.3485, 0.2517, 0.6468], ["S", "4b", 0.4774, 0.2502, 0.3031]], "relaxed_in": "r²SCAN", "before_relaxation": {"source": "a guess, made by putting other elements into another crystal's structure, with its cell estimated from like compounds, by learned potentials and a fit to DFT's volumes", "space_group": "Cm", "cell": {"a": 18.851, "b": 6.564, "c": 9.437, "beta": 119.98}, "sites": [["Ra", "2a", 0, 0, 0], ["V", "2a", 0.0635, 0, 0.4826], ["V", "2a", 0.1814, 0, 0.8765], ["V", "2a", 0.2597, 0, 0.6452], ["V", "2a", 0.566, 0, 0.4894], ["V", "2a", 0.6772, 0, 0.8683], ["V", "2a", 0.7563, 0, 0.64], ["V", "4b", 0.2483, 0.2673, 0.3658], ["V", "4b", 0.3173, 0.2357, 0.1284], ["V", "4b", 0.4362, 0.2416, 0.504], ["S", "2a", 0.0208, 0, 0.6836], ["S", "2a", 0.1604, 0, 0.3571], ["S", "2a", 0.3229, 0, 0.9505], ["S", "2a", 0.3294, 0, 0.3359], ["S", "2a", 0.5238, 0, 0.6911], ["S", "2a", 0.6532, 0, 0.3575], ["S", "2a", 0.8219, 0, 0.9606], ["S", "2a", 0.837, 0, 0.3284], ["S", "4b", 0.1674, 0.2476, 0.6674], ["S", "4b", 0.1731, 0.2516, 0.0472], ["S", "4b", 0.3517, 0.2537, 0.6544], ["S", "4b", 0.4773, 0.243, 0.2981]]}}, "notes_on_the_results": {"notes": ["Through its 9 S, Ra shares faces with 3 V, edges with 6 V, and corners with 15 V. Through its 6 S, each V shares faces with 0 to 1 Ra and 2 V, edges with 0 to 1 Ra and 4 V, and corners with 0 to 3 Ra and 8 V (V–S–V 127 to 140°).", "The relaxed crystal is itself among the listed phases, one built by analogy with a form of BaV₁₂S₁₆.", "In its magnetic order, a distortion shifts atoms by up to 0.05 Å, which is averaged out in the structure that is given. Before that averaging, V5 has 6 S at 2.37 to 2.53 Å; V3 has 6 S at 2.37 to 2.54 Å; half of V9 has 6 S at 2.35 to 2.57 Å and half has 6 S at 2.37 to 2.58 Å.", "Whether the band gap is direct is left open, since the calculated cell, of 58 atoms, is nearly 4 copies of a smaller one, whose bands it folds together.", "Without a U, the gap in r²SCAN of a compound with moments on an open d shell can be several times too narrow."]}, "run_times": {"relaxation_and_ground_state": ["r²SCAN single point, 75 runs (spin-polarised): from 23 s (29 atoms, 24 k-points, light settings) to 25 min (58 atoms, 40 k-points) on 16 vCPUs, summing to 3.9 h.", "r²SCAN single point (29 atoms, 24 k-points, light settings): 18 s on 4 vCPUs (AMD EPYC).", "r²SCAN single point (58 atoms, 25 k-points, spin-polarised, light settings): 5.0 min on 32 vCPUs (AMD EPYC).", "r²SCAN relaxation, 9 runs (spin-polarised): from 71 s (29 atoms, 32 k-points, 2 steps) to 98 min (58 atoms, 40 k-points, 12 steps) on 16 vCPUs, summing to 5.8 h.", "r²SCAN single point with band energies, 4 runs (58 atoms, spin-polarised): from 6.9 min (16 k-points, bands at 15 k-points) to 28 min (40 k-points, bands at 108 k-points) on 16 vCPUs (Intel Xeon), summing to 67 min.", "r²SCAN+SOC single point with band energies (58 atoms, 16 k-points, bands at 15 k-points): 29 min on 32 vCPUs (AMD EPYC).", "Together these used 190 vCPU-hours."]}}